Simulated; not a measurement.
{"formula": "Y4Rh2Pt", "space_group": "R-3m", "property": "electric field gradients and quadrupole couplings", "method": {"name": "r²SCAN", "program": "dft", "known_error": "These runs use's own PAW data, which differ from the ground state's."}, "notes": ["The gradients are for atoms at rest. Vzz is the tensor's principal value of largest size. A site's number counts its element's sites in the structure's order.", "Spin–orbit coupling is left out, which can move the gradients at and beside Pt. In our tests it moved some heavy elements' by next to nothing, and Bi's in Bi₂Se₃ by over half.", "We haven't compared a gradient at Pt with measurement, so the known error doesn't cover it."], "caution": "Some of these results are doubtful; see the notes after them.", "values": {"sites": {"Y1": {"Vzz_1e21_V_per_m2": -5.7, "asymmetry": 0.0}, "Y2": {"Vzz_1e21_V_per_m2": 5.2, "asymmetry": 0.0}, "Rh": {"Vzz_1e21_V_per_m2": -2.19, "asymmetry": 0.0}, "Pt": {"Vzz_1e21_V_per_m2": -1.04, "asymmetry": 0.0, "Vzz_axis": "along c (towards a neighbouring Y)"}}}, "structure": {"cell": {"a": 4.819, "c": 23.831}, "sites": [["Y", "6c", 0, 0, 0.1259], ["Y", "6c", 0, 0, 0.3769], ["Rh", "6c", 0, 0, 0.2507], ["Pt", "3a", 0, 0, 0]], "relaxed_in": "r²SCAN", "starting_structure": "a calculated one from the Alexandria database"}, "ground_state": {"method": "r²SCAN", "program": "dft", "energy_above_hull_meV_per_atom": 39, "magnetic_order": "none"}, "notes_on_the_results": {"notes": ["At Pt, a coarser mesh of k-points changes the gradient by 24%.", "By Löwdin's projections in the DFT code, Pt's d orbitals hold 9.00 electrons, and dxy + dx²−y² − (dxz + dyz)/2 − dz² is +0.01, with z along the axis of Vzz. These counts move charge from anions to cations, so they compare only between sites with like neighbours, and to about 0.03 electron. A positive imbalance makes Vzz more positive, but uneven p orbitals, which aren't counted, often outweigh it.", "The gradient at Pt is what is left of large parts that cancel.", "At Y1, Y2 and Rh, a coarser mesh of k-points may change the gradient by up to a quarter, or by 0.04 × 10²¹ V/m² where it is small."]}, "run_times": {"this_property": ["r²SCAN single point with electric field gradients (7 atoms, 2,916 k-points): 2.4 min on 4 vCPUs (Intel Xeon).", "r²SCAN single point with electric field gradients on a coarser k-mesh as a check (7 atoms, 1,323 k-points): 69 s on 4 vCPUs (Intel Xeon).", "r²SCAN single point (7 atoms, 500 k-points): 14 s on 4 vCPUs (AMD EPYC).", "Together these used 15 vCPU-minutes."]}}